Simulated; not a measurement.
{"series": "Ir(cod)(Cp)* + O* → Ir(cyclo[CCH2CH2CHCHCH2CH2CH])(Cp)* + OH* (cod is 1,5-cyclooctadiene, C8H12) (Cp is cyclopentadienyl, C5H5) on Ir(211)", "what_changes": "the layer that covers the face", "about": "These values are gathered from the members' own records, and the series may have further members that aren't given here. A pair of members is compared in the methods that have both. The methods disagree on it if two put it in opposite orders, each by more than any stated margin, and it's otherwise too close to tell if one is within that margin. Signs are counted likewise. A percentage is null where the mean size is within the margin. Agreement between methods doesn't show that they're right.", "quantities": [{"quantity": "the top above the reactants, in eV", "methods_and_checks": ["Plane-wave PAW DFT. rev-vdW-DF2 made the structures and vibrations, from starts that learned potentials proposed, and r²SCAN+rVV10, optB88-vdW and RPBE are single points on those structures. optB88-vdW is close kin to rev-vdW-DF2, so their agreement shows little. RPBE has no dispersion, so it binds large fragments too weakly, to the slab and to each other. A star marks what is adsorbed. Energies are electronic, with no zero-point energy unless they say so. PET-MAD ran with D3 dispersion. A covered cell keeps its whole layer, and no barrier to getting through that is counted. Against 15 barriers of small molecules on Ru, Rh, Ir and NiAl, derived from measurements (three are those of functionals that match molecular beams, one of them RPBE), the mean absolute error was 0.41 eV (46% of the mean size) in rev-vdW-DF2, 0.50 (55%) in r²SCAN+rVV10, 0.35 (39%) in optB88-vdW and 0.16 (18%) in RPBE. On average rev-vdW-DF2 put the 7 from the gas 0.56 eV (77%) too low, the 5 splittings on the surface 0.29 eV (31%) too low and the 3 recombinations 0.28 eV (22%) too high. In rev-vdW-DF2, 29 differences between them of over 0.2 eV (0.87 on average) were 58% off, and 86% had the right sign. So rev-vdW-DF2 missed our pass mark (0.2 eV and 25%, with differences under 50% off and 85% right in sign). RPBE met it. Trends between faces are barely tested. No measured case had a halogen, a precursor or a large ligand, or was on Mo or a silicide. That check is of clean faces. Among spectators only two values were checked, water's binding among O on Ru and CO's barrier to burning among O on Rh (with 0.44 of a layer, against the measured 0.5), and the mean absolute error was 0.18 eV (20% of the mean size) in rev-vdW-DF2, 0.33 (37%) in r²SCAN+rVV10, 0.18 (21%) in optB88-vdW and 0.27 (30%) in RPBE. These are too few for a pass."], "members": [{"member": "none", "rev-vdW-DF2": 0.98, "r²SCAN+rVV10": 1.01, "optB88-vdW": 1.1, "RPBE": 1.25}, {"member": "O*, 14 in the cell, or 7.7 a nm²", "note": "Its own record lists doubts.", "rev-vdW-DF2": 0.97, "r²SCAN+rVV10": 1.0, "optB88-vdW": 1.0, "RPBE": 0.58}], "agreement": {"margin": 0.05, "all methods but RPBE": {"on_each_member's_sign": {"agree": 2, "disagree": 0}, "on_each_pair's_order": {"agree": 0, "disagree": 0, "too_close_to_tell": 1}}, "all methods": {"on_each_member's_sign": {"agree": 2, "disagree": 0}, "on_each_pair's_order": {"agree": 0, "disagree": 0, "too_close_to_tell": 1}}, "r²SCAN+rVV10 against rev-vdW-DF2": {"on_each_member's_sign": {"agree": 2, "disagree": 0}, "on_each_pair's_order": {"agree": 0, "disagree": 0, "too_close_to_tell": 1}, "mean_difference": 0.03, "mean_absolute_difference_as_percent_of_the_mean_size": 3.1, "mean_absolute_difference_in_changes_between_members_as_percent_of_their_mean_size": null}, "optB88-vdW against rev-vdW-DF2": {"on_each_member's_sign": {"agree": 2, "disagree": 0}, "on_each_pair's_order": {"agree": 0, "disagree": 0, "too_close_to_tell": 1}, "mean_difference": 0.075, "mean_absolute_difference_as_percent_of_the_mean_size": 7.7, "mean_absolute_difference_in_changes_between_members_as_percent_of_their_mean_size": null}, "RPBE against rev-vdW-DF2": {"on_each_member's_sign": {"agree": 2, "disagree": 0}, "on_each_pair's_order": {"agree": 0, "disagree": 0, "too_close_to_tell": 1}, "mean_difference": -0.06, "mean_absolute_difference_as_percent_of_the_mean_size": 33.8, "mean_absolute_difference_in_changes_between_members_as_percent_of_their_mean_size": null}}}]}